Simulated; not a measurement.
{"formula": "GaAlVF6", "space_group": "P312", "property": "band gap", "method": {"name": "HSE06, without phonons or spin–orbit coupling", "program": "dft", "known_error": "In our tests on 44 magnetic insulators of 3d metals, HSE06 missed the measured gap, mostly an edge of absorption, by 0.7 eV on average, and was usually too wide."}, "notes": ["The least direct gap is taken within one spin.", "HSE06's band edges were sought on its k-mesh, at points where the ground state's bands lie at or near their edges, and where its own levels pointed to a narrower gap. So a place that symmetry doesn't fix is usually taken from those bands, and is only rough.", "Excitations within a partly filled d shell can absorb light far below this gap.", "Coordinates of k are in the reciprocal axes of the conventional cell.", "The remaining notes are on the crystal's structure and ground state.", "r²SCAN+U can choose the wrong magnetic order, or give one to a crystal that really has none."], "caution": "The crystal's structure or ground state is in some doubt; see the notes after the results.", "values": {"band_gap_eV": 3.63, "gap_type": "indirect", "valence_top_at": "near k = (0.66, −0.33, 0.15)", "conduction_bottom_at": "M", "least_direct_gap_eV": 3.69, "least_direct_gap_at": "M", "sizes_of_the_largest_moments_within_atomic_spheres_μB": {"V": 2.29}}, "structure": {"cell": {"a": 5.254, "c": 5.527}, "sites": [["Ga", "1a", 0, 0, 0], ["Al", "1d", "1/3", "2/3", 0.5], ["V", "1f", "2/3", "1/3", 0.5], ["F", "6l", 0.0386, 0.3893, 0.3157]], "relaxed_in": "r²SCAN+U (U = 1 eV on V)", "starting_structure": "a calculated one from the Alexandria database"}, "ground_state": {"method": "r²SCAN+U", "program": "dft", "energy_above_hull_meV_per_atom": 131, "band_gap_eV": 2.57, "magnetic_order": "ferromagnetic", "kind_of_order_is_decided_in_this_method": false}, "notes_on_the_results": {"notes": ["Both edges belong to the majority spin.", "The remaining notes are on the crystal's structure and ground state.", "The magnetic order is undecided, since the lowest states are too close to rank with confidence.", "The gap depends on the order: in r²SCAN+U and on the same k-points, another state, with opposed spins and no net moment, has a gap that is 0.08 eV wider."]}, "run_times": {"this_property": ["HSE06 single point with band energies (9 atoms, 4×4×4 k-mesh, bands at 2 k-points, spin-polarised): 28 s on 16 vCPUs (AMD EPYC)."]}}